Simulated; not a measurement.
{"formula": "BaY3Ru", "space_group": "Pmma", "property": "Mössbauer parameters", "of": {"nucleus": "99Ru"}, "method": {"name": "r²SCAN", "program": "dft", "known_error": "These runs use the DFT code's usual PAW data, as the ground state did."}, "notes": ["The parameters are for atoms at rest. Velocities are for the γ ray of 89.4 keV. The coupling is eQVzz, for the excited level's tabulated quadrupole moment Q of +231 mb (Stone, IAEA, INDC(NDS)-0833, 2021).", "The hyperfine field rests on the calculated magnetic order, leaves out its orbital and dipolar parts, which can be as large, and isn't given as a value. In our tests on two oxides, with parallel spins, it was 0.9 and 2.9 times the measured one.", "The isomer shift is against Ru metal, from the density at the nucleus by a straight line that is fitted to the measured shifts of 11 sites. Four of those are complex ions, which we calculated in salts of our own choice. We haven't compared this nucleus's calculated couplings with measured ones.", "The gradients are those of the magnetic state, whose order, uneven filling of the orbitals or slight distortion can give a site a gradient or an asymmetry that the structure's symmetry forbids.", "The remaining notes are on the crystal's structure and ground state.", "r²SCAN can give a metal moments that are too large, or that the real one lacks, and can choose the wrong order."], "caution": "The crystal's structure or ground state is in some doubt; see the notes after the results.", "structure": {"cell": {"a": 6.264, "b": 7.982, "c": 6.767}, "sites": [["Ba", "2e", 0.25, 0, 0.311], ["Y", "2f", 0.25, 0.5, 0.3371], ["Y", "4k", 0.25, 0.265, 0.826], ["Ru", "2b", 0, 0.5, 0]], "relaxed_in": "r²SCAN", "starting_structure": "a calculated one from the Open Quantum Materials Database"}, "values": {"sites": {"Ru": {"isomer_shift_mm_per_s": 0.16, "quadrupole_coupling_mm_per_s": -0.77, "Vzz_1e21_V_per_m2": -9.92, "asymmetry": 0.37, "Vzz_axis": "at 61° to its shortest bond (to Y)", "contact_hyperfine_field_T": null}}}, "ground_state": {"method": "r²SCAN", "program": "dft", "energy_above_hull_meV_per_atom": null, "magnetic_order": "ferromagnetic", "kind_of_order_is_decided_in_this_method": false}, "notes_on_the_results": {"notes": ["At Ru the calculation gives a contact hyperfine field of −5.8 T, counted as positive along the crystal's net spin moment.", "By Löwdin's projections in the DFT code, Ru's d orbitals hold 7.58 electrons, and dxy + dx²−y² − (dxz + dyz)/2 − dz² is +0.09, with z along the axis of Vzz. These counts move charge from anions to cations, so they compare only between sites with like neighbours, and to about 0.03 electron. A positive imbalance makes Vzz more positive, but uneven p orbitals, which aren't counted, often outweigh it.", "The remaining notes are on the crystal's structure and ground state.", "The magnetic order is undecided, since a rougher run with opposed spins, which are slight within the atomic spheres, ended near or below parallel spins and wasn't followed up.", "We don't give the energy above the hull, which is in doubt."]}, "run_times": {"this_property": ["r²SCAN single point with electric field gradients (10 atoms, 1,260 k-points, spin-polarised): 5.5 min on 16 vCPUs (Intel Xeon).", "r²SCAN single point with electric field gradients on a coarser k-mesh as a check (10 atoms, 560 k-points, spin-polarised): 90 s on 16 vCPUs (Intel Xeon).", "r²SCAN single point, 2 runs (10 atoms, 280 k-points, spin-polarised): 57 to 62 s each on 16 vCPUs (AMD EPYC).", "Together these used 2.4 vCPU-hours."]}}